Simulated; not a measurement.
{"formula": "Sc6MgHf", "space_group": "P4/mmm", "property": "electric field gradients and quadrupole couplings", "method": {"name": "r²SCAN", "program": "dft", "known_error": "In our tests on 74 crystals, none a known magnet or with a U, 83 quadrupole couplings lay typically 10% from the measured ones, but small ones can be far off, and in four salts with nearly degenerate d orbitals Fe's Mössbauer splittings were mostly 1.6 to 3 times too large."}, "notes": ["The gradients are for atoms at rest. Vzz is the tensor's principal value of largest size. A coupling is the size of eQVzz/h, for the isotope's tabulated quadrupole moment Q (Stone, IAEA, INDC(NDS)-0833, 2021). A site's number counts its element's sites in the structure's order.", "Spin–orbit coupling is left out, which can move the gradients at and beside Hf. In our tests it moved some heavy elements' by next to nothing, and Bi's in Bi₂Se₃ by over half."], "caution": "Some of these results are doubtful; see the notes after them.", "values": {"sites": {"Sc1": {"Vzz_1e21_V_per_m2": -0.46, "asymmetry": 0.0, "Vzz_axis": "along c", "isotope": "45Sc", "quadrupole_coupling_size_MHz": 2.46, "highest_NQR_line_MHz": 0.526}, "Sc2": {"Vzz_1e21_V_per_m2": 2.09, "asymmetry": 0.0, "Vzz_axis": "along c", "isotope": "45Sc", "quadrupole_coupling_size_MHz": 11.1, "highest_NQR_line_MHz": 2.39}, "Sc3": {"Vzz_1e21_V_per_m2": 0.31, "asymmetry": 0.46, "Vzz_axis": "at right angles to c", "isotope": "45Sc", "quadrupole_coupling_size_MHz": 1.63, "highest_NQR_line_MHz": 0.341}, "Mg": {"Vzz_1e21_V_per_m2": 0.54, "asymmetry": 0.0, "isotope": "25Mg", "quadrupole_coupling_size_MHz": 2.61, "highest_NQR_line_MHz": 0.783}, "Hf": {"Vzz_1e21_V_per_m2": 3.62, "asymmetry": 0.0, "isotope": "177Hf", "quadrupole_coupling_size_MHz": 295, "highest_NQR_line_MHz": 63.2}}}, "structure": {"cell": {"a": 4.613, "c": 9.113}, "sites": [["Sc", "1a", 0, 0, 0], ["Sc", "1b", 0, 0, 0.5], ["Sc", "4i", 0, 0.5, 0.258], ["Mg", "1c", 0.5, 0.5, 0], ["Hf", "1d", 0.5, 0.5, 0.5]], "relaxed_in": "r²SCAN", "starting_structure": "a calculated one from the Alexandria database"}, "ground_state": {"method": "r²SCAN", "program": "dft", "energy_above_hull_meV_per_atom": 75, "magnetic_order": "ferromagnetic", "kind_of_order_is_decided_in_this_method": false}, "notes_on_the_results": {"notes": ["At Mg and Hf, a coarser mesh of k-points may change the gradient by up to a quarter, or by 0.04 × 10²¹ V/m² where it is small.", "The gradients are those of the magnetic state, whose order, uneven filling of the orbitals or slight distortion can give a site a gradient or an asymmetry that the structure's symmetry forbids. Where it makes a site's atoms differ, the largest is given. Vzz runs from −0.46 to +0.01 at Sc1, from −0.08 to +0.31 at Sc3 and from +0.51 to +0.54 at Mg. An NQR line leaves out the hyperfine field of that order, which would split it.", "The remaining notes are on the crystal's structure and ground state.", "The magnetic order is undecided, since no other order was obtained on this structure. DFT often gives a metal weak moments that the real one lacks, so this one's may not be real.", "A distortion to a lower symmetry shifts atoms by up to 0.03 Å, which is averaged out in the structure that is given."]}, "run_times": {"this_property": ["r²SCAN single point with electric field gradients, 2 runs (16 atoms, spin-polarised): 65 s (256 k-points) and 1.9 min (484 k-points) on 16 vCPUs (AMD EPYC)."]}}